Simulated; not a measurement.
{"formula": "Y3Ga3Ge2", "space_group": "Cmcm", "property": "plasma frequency and Fermi velocity", "method": {"name": "r²SCAN", "program": "The DFT code and BoltzTraP2 26.3.1", "known_error": "In our tests on 28 metals, its plasma frequencies missed the measured ones by 13% in the median and were mostly too high, most of all in the magnets Fe and FeSn, at 1.7 and 2.6 times the measured."}, "notes": ["BoltzTraP2 interpolated the bands from 836 irreducible k-points. The sums over the Fermi surface are at 300 K, without spin–orbit coupling. The plasma frequency is Drude's, unscreened. All electrons are taken to have one mean free path λ, which isn't calculated. Correlations that make electrons heavier are left out."], "values": {"plasma_frequency_eV": 2.96, "rms_fermi_velocity_1e5_m_per_s": 4.33, "resistivity_times_mean_free_path_1e-16_ohm_m2": 26.0, "lowest_plasma_frequency_eV": 2.87, "highest_plasma_frequency_eV": 3.08, "resistivity_times_mean_free_path_along_best_axis_1e-16_ohm_m2": 24.5, "resistivity_times_mean_free_path_along_worst_axis_1e-16_ohm_m2": 28.1}, "structure": {"cell": {"a": 4.057, "b": 11.017, "c": 15.405}, "sites": [["Y", "4c", 0, 0.0742, 0.25], ["Y", "8f", 0, 0.3585, 0.0917], ["Ga", "4c", 0, 0.811, 0.25], ["Ga", "8f", 0, 0.0641, 0.0608], ["Ge", "8f", 0, 0.3411, 0.6196]], "relaxed_in": "r²SCAN", "starting_structure": "a calculated one from the Alexandria database"}, "ground_state": {"method": "r²SCAN", "program": "dft", "energy_above_hull_meV_per_atom": 70, "magnetic_order": "none"}, "notes_on_the_results": {"notes": ["The plasma frequency is 3.08 eV along b, 2.92 along c and 2.87 along a, with a root mean square of 2.96. On their own k-mesh, these sums have 0.38 states per eV and atom at the Fermi level.", "The resistivity times λ is 24.5 × 10⁻¹⁶ Ω m² along b, 25.6 along c and 28.1 along a, with a harmonic mean of 26.0."]}, "run_times": {"this_property": ["r²SCAN single point with band energies, 7 runs (16 atoms, 180 k-points): from 13 s (bands at 54 k-points) to 79 s (bands at 320 k-points) on 16 vCPUs, summing to 5.2 min.", "BoltzTraP2, band interpolation and Boltzmann transport, 4 runs (16 atoms, 9 bands): from 2 s (54 irreducible k-points) to 5 s (836 irreducible k-points) on 4 vCPUs (Intel Xeon), summing to 13 s.", "Together these used 84 vCPU-minutes."]}}